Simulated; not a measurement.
{"formula": "Tl3LaPu2Te6", "space_group": "C2/m", "property": "electric field gradients and quadrupole couplings", "method": {"name": "r²SCAN+rVV10", "program": "dft", "known_error": "In our tests on 74 crystals, none a known magnet or with a U, 83 quadrupole couplings lay typically 10% from the measured ones, but small ones can be far off, and in four salts with nearly degenerate d orbitals Fe's Mössbauer splittings were mostly 1.6 to 3 times too large."}, "notes": ["The gradients are for atoms at rest. Vzz is the tensor's principal value of largest size. A coupling is the size of eQVzz/h, for the isotope's tabulated quadrupole moment Q (Stone, IAEA, INDC(NDS)-0833, 2021). A site's number counts its element's sites in the structure's order.", "Spin–orbit coupling is left out, which can move the gradients at and beside Tl, Pu and Te. In our tests it moved some heavy elements' by next to nothing, and Bi's in Bi₂Se₃ by over half.", "We haven't compared a gradient at Tl1 and Tl2 with measurement, so the known error doesn't cover it.", "The gradients are those of the magnetic state, whose order, uneven filling of the orbitals or slight distortion can give a site a gradient or an asymmetry that the structure's symmetry forbids. Where it makes a site's atoms differ, the largest is given. An NQR line leaves out the hyperfine field of that order, which would split it.", "The remaining notes are on the crystal's structure and ground state.", "A partly filled 5f shell has several states in r²SCAN, and a calculation can end in one that is up to 0.1 eV per atom above the lowest, with another gap and another ranking of the magnetic orders.", "With moments on an open 5f shell, the gap in r²SCAN+rVV10 was typically one to two thirds of HSE06's in our tests, both without spin–orbit coupling, which may narrow them.", "r²SCAN+rVV10 can choose the wrong magnetic order, or give one to a crystal that really has none."], "caution": "Some of these results are doubtful; see the notes after them.", "values": {"sites": {"Tl1": {"Vzz_1e21_V_per_m2": -3.06, "asymmetry": 0.42}, "Tl2": {"Vzz_1e21_V_per_m2": -2.47, "asymmetry": 0.82}, "La": {"Vzz_1e21_V_per_m2": 1.98, "asymmetry": 0.09, "Vzz_axis": "at 65° to its shortest bond (to Te)", "isotope": "139La", "quadrupole_coupling_size_MHz": 9.85, "highest_NQR_line_MHz": 2.11}, "Pu": {"Vzz_1e21_V_per_m2": null}, "Te1": {"Vzz_1e21_V_per_m2": 5.56, "asymmetry": 0.3}, "Te2": {"Vzz_1e21_V_per_m2": 5.2, "asymmetry": 0.53}}}, "structure": {"cell": {"a": 7.866, "b": 13.769, "c": 8.44, "beta": 108.44}, "sites": [["Tl", "2a", 0, 0, 0], ["Tl", "4g", 0, 0.335, 0], ["La", "2d", 0, 0.5, 0.5], ["Pu", "4h", 0, 0.1672, 0.5], ["Te", "4i", 0.2322, 0, 0.719], ["Te", "8j", 0.244, 0.3304, 0.722]], "relaxed_in": "r²SCAN+rVV10", "starting_structure": "a calculated one from the Alexandria database"}, "ground_state": {"method": "r²SCAN+rVV10", "program": "dft", "energy_above_hull_meV_per_atom": 0, "magnetic_order": "antiferromagnetic"}, "notes_on_the_results": {"notes": ["In 10²¹ V/m², Vzz comes out as +7.69 (asymmetry 0.15) at Pu. That isn't given as a value, since the f shell may be partly filled, and this calculation can't be relied on for which of its orbitals are filled.", "Where the asymmetry is near 1, Vzz's sign and axis say little.", "The remaining notes are on the crystal's structure and ground state.", "The ground state's moments on plutonium are the spins alone, without the orbital moments that spin–orbit coupling brings. The real moments on plutonium, and their order, may be quite different, or they may vanish.", "The ground state's band edges weren't searched for again with spin–orbit coupling, so its gap with that may be too wide."]}, "run_times": {"this_property": ["r²SCAN+rVV10 single point with electric field gradients (24 atoms, 48 k-points, spin-polarised): 2.4 min on 16 vCPUs (Intel Xeon)."]}}